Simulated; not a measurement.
{"formula": "C17H16N2O4", "space_group": "P-1", "property": "effective masses", "method": {"name": "r²SCAN+rVV10 without spin–orbit coupling or phonons, as the bare bands' conductivity masses, averaged over each edge's carriers at 300 K", "program": "The DFT code and BoltzTraP2 26.3.1"}, "notes": ["A carrier's mass is the harmonic mean over directions.", "The distance to the next band is the least at one k-point, among the states within 0.1 eV of the edge.", "A density-of-states mass gives the effective density of states at 300 K, and can lie under the conductivity mass where a band isn't parabolic.", "Values are capped at 50 mₑ. A heavier mass is only rough, and the interpolation's noise can make it far too light.", "Coordinates of k are in the reciprocal axes of the conventional cell.", "The remaining notes are on the crystal's structure and ground state.", "In a crystal of molecules, the gap in r²SCAN+rVV10 was typically 35 to 45% narrower than by G₀W₀ in our tests."], "structure": {"cell": {"a": 6.761, "b": 8.201, "c": 13.348, "alpha": 95.03, "beta": 92.18, "gamma": 102.75}, "sites": [["C", "2i", -0.0119, 0.2422, 0.4578], ["C", "2i", 0.0359, 0.6334, 0.6159], ["C", "2i", 0.079, 0.3984, 0.7503], ["C", "2i", 0.1114, 0.5703, 0.2715], ["C", "2i", 0.1191, 0.0524, 0.3522], ["C", "2i", 0.1326, 0.4539, 0.3386], ["C", "2i", 0.1923, 0.6391, 0.9787], ["C", "2i", 0.2265, 0.6019, 0.6383], ["C", "2i", 0.2478, 0.4848, 0.7051], ["C", "2i", 0.2412, 0.0546, 0.1037], ["C", "2i", 0.3042, -0.0078, 0.3309], ["C", "2i", 0.386, 0.7445, 0.9498], ["C", "2i", 0.4008, 0.8259, 0.8661], ["C", "2i", 0.4135, 0.084, 0.7215], ["C", "2i", 0.4288, -0.0022, 0.2525], ["C", "2i", 0.431, 0.245, 0.9881], ["C", "2i", 0.4529, 0.1344, 0.6289], ["H", "2i", -0.0058, -0.0533, 0.3651], ["H", "2i", 0.0156, 0.305, 0.5344], ["H", "2i", 0.0654, 0.6497, 0.9287], ["H", "2i", 0.0969, 0.3097, 0.8035], ["H", "2i", 0.0731, 0.1103, 0.2871], ["H", "2i", 0.1511, 0.8564, 0.544], ["H", "2i", 0.1287, 0.1181, 0.9728], ["H", "2i", 0.2024, 0.5077, 0.9735], ["H", "2i", 0.1621, 0.6753, 0.0563], ["H", "2i", 0.2436, 0.6363, 0.2361], ["H", "2i", 0.2805, 0.4289, 0.3561], ["H", "2i", 0.2706, 0.8191, 0.8149], ["H", "2i", 0.2924, 0.1058, 0.7674], ["H", "2i", 0.3588, 0.671, 0.604], ["H", "2i", 0.3962, 0.462, 0.7241], ["H", "2i", 0.3759, 0.1958, 0.5766], ["O", "2i", 0.0808, 0.9617, 0.1232], ["O", "2i", 0.158, 0.1696, 0.4401], ["O", "2i", 0.3763, 0.9097, 0.4031], ["O", "2i", 0.4204, 0.3159, 0.9117], ["N", "2i", 0.2569, 0.1423, 0.0208], ["N", "2i", 0.4195, 0.0787, 0.1635]], "relaxed_in": "r²SCAN+rVV10", "starting_structure": "a measured one from the Crystallography Open Database"}, "values": {"electron_mass_mₑ": 6.5, "electron_masses_by_direction_mₑ": {"at 4° from a": 2.4, "at 6° from the normal to the ac plane": 20, "normal to the ab plane": "over 50"}, "electron_density_of_states_mass_mₑ": 6.9, "effective_density_of_conduction_states_at_300_K_per_cm3": 4.5e+20, "conduction_bottom_at": "zone-boundary point k = (0.5, −0.5, 0.5)", "distance_to_the_next_conduction_band_eV": 0.14, "hole_mass_mₑ": 12, "hole_masses_by_direction_mₑ": {"along a": 4.8, "at 21° from b": 45, "at 17° from the normal to the ab plane": "over 50"}, "hole_density_of_states_mass_mₑ": 11, "effective_density_of_valence_states_at_300_K_per_cm3": 9.2e+20, "valence_top_at": "zone-boundary point k = (0, 0.5, −0.5)", "distance_to_the_next_valence_band_eV": 0.01}, "ground_state": {"method": "r²SCAN+rVV10", "program": "dft", "energy_above_hull_meV_per_atom": 221, "magnetic_order": "none"}, "notes_on_the_results": {"notes": ["Electrons, whose edge lies at the zone-boundary point k = (0.5, −0.5, 0.5): 2.42 mₑ at 4° from a, 20.5 at 6° from the normal to the ac plane and 610 normal to the ab plane, with a harmonic mean of 6.47. Their density-of-states mass, with all bands and valleys, is 6.88 mₑ. At the edge's own wavevector, the next band lies 0.31 eV higher. Among the states within 0.1 eV of the edge, that vertical distance falls to about 0.14 eV.", "Holes, whose edge lies at the zone-boundary point k = (0, 0.5, −0.5): 4.85 mₑ along a, 45.0 at 21° from b and 64 at 17° from the normal to the ab plane, with a harmonic mean of 12.3. Their density-of-states mass, with all bands and valleys, is 11.0 mₑ. At the edge's own wavevector, the next band lies 0.03 eV lower. Among the states within 0.1 eV of the edge, that vertical distance falls to about 0.01 eV.", "The remaining notes are on the crystal's structure and ground state.", "Its volume ends 9% smaller and its cell's b ends 8% shorter than in the measured structure from which it began. The calculation leaves out thermal and zero-point expansion."], "on_the_method": {"known_error": "We have no test on crystals of molecules or on bands as narrow as its electrons' and holes', whose masses depend strongly on the functional, and whose real carriers often hop as small polarons."}}, "run_times": {"this_property": ["r²SCAN+rVV10 single point with band energies, 5 runs (78 atoms, 18 k-points): from 17 s (bands at 1 k-point) to 2.3 min (bands at 320 k-points) on 16 vCPUs, summing to 5.7 min.", "BoltzTraP2, band interpolation and Boltzmann transport (78 atoms, 5 bands, 276 irreducible k-points): 3 s on 4 vCPUs (Intel Xeon).", "Together these used 91 vCPU-minutes."]}}